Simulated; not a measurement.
{"formula": "ZrRuSb", "space_group": "F-43m", "property": "shifts of the vibrations at Γ with pressure", "method": {"name": "harmonic modes at Γ, from force constants by perturbation theory in r²SCAN, in cells with 2% less and more volume, with the shape and atoms relaxed", "program": "The DFT code, with our own scripts for the modes and their slopes", "known_error": "In our only test on a metal, Sb, the slope was nearly twice the measured one, while in 14 insulators without moments, half of 62 measured slopes, all under 10 cm⁻¹ per GPa, were met within 0.4."}, "notes": ["A Grüneisen parameter is −d ln ν/d ln V, and a slope is that times the frequency over the bulk modulus, both at zero pressure and 0 K.", "In our tests, two codes' Grüneisen parameters differed by up to 0.15 for lines above 170 cm⁻¹, and mostly by up to 0.4 for those from 90 to 150, and none under 90 was compared. For a line near 90 cm⁻¹ that pressure softens fast, they were −5.9 and −4.4.", "In our tests on 20 non-magnetic metals in r²SCAN, 1.5 times the k-points along each axis changed the highest line's Grüneisen parameter by 3% or less in 18, and by 10 and 14% in the other two.", "The k-points can move a metal's low modes far: in our tests a denser mesh raised one by half in one metal, and made a large imaginary one real in another.", "The values leave out spin–orbit coupling."], "caution": "Some of these results are doubtful; see the notes after them.", "values": {"highest_mode_slope_cm-1_per_GPa": 2.4, "highest_mode_gruneisen_parameter": 1.94, "least_gruneisen_parameter_of_modes_from_50_cm-1": 1.94, "modes": [{"frequency_cm-1": 148, "symmetry": "T2", "allowed_in": "Raman and infrared", "gruneisen_parameter": 3.2, "slope_cm-1_per_GPa": 3.2, "kinetic_energy_and_motion": "Ru 58%, Sb 41%; stretches Ru–Sb"}, {"frequency_cm-1": 185, "symmetry": "T2", "allowed_in": "Raman and infrared", "gruneisen_parameter": 1.94, "slope_cm-1_per_GPa": 2.4, "kinetic_energy_and_motion": "Zr 71%, Sb 20%"}], "bulk_modulus_GPa": 147}, "structure": {"cell": {"a": 6.314}, "sites": [["Zr", "4a", 0, 0, 0], ["Ru", "4c", 0.25, 0.25, 0.25], ["Sb", "4b", 0.5, 0.5, 0.5]], "relaxed_in": "r²SCAN", "starting_structure": "a calculated one from the Materials Project"}, "ground_state": {"method": "r²SCAN", "program": "dft", "energy_above_hull_meV_per_atom": 60, "magnetic_order": "none"}, "notes_on_the_results": {"notes": ["If it's really a metal, free electrons largely hide the infrared lines.", "A separate calculation of its harmonic spectrum, by frozen waves, found no imaginary mode at its own wavevectors."]}, "run_times": {"this_property": ["r²SCAN relaxation in a fixed cell, 3 runs (3 atoms, 15×15×15 k-mesh, 1 step): 10 s each on 4 vCPUs (AMD EPYC), summing to 30 s.", "r²SCAN DFPT Γ-point phonons with their ground state, 3 runs (3 atoms, 15×15×15 k-mesh): 1.7 to 1.9 min each on 16 vCPUs (AMD EPYC), summing to 5.4 min.", "Together these used 88 vCPU-minutes."]}}